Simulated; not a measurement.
{"formula": "Sn2P2S6", "space_group": "Pc", "property": "electronic permittivity and Born charges", "method": {"name": "HSE06 perturbation theory, with the ions held, on the structure from r²SCAN", "program": "dft", "known_error": "In our tests of HSE06 on 19 crystals without moments, the electronic permittivity was typically 2% from the measured one, and at worst 35% too low."}, "notes": ["Those differ slightly, which adds to the error of any difference between the runs, and can by itself fail a check.", "The indices and the reflectance, at normal incidence, hold well below the gap and above the vibrations, and the polarisability is by Clausius and Mossotti's relation. A single permittivity is a mean over directions, and the single index and the reflectance follow from the mean electronic permittivity. The principal indices are listed lowest first, and the birefringence is their spread.", "Tensors have x along a and y in the plane of a and b, and a Born tensor is that of the atom at its site's listed position, with a row for each direction of the field. An element's sites are numbered in the structure's order.", "The structure's stability wasn't tested in HSE06.", "The values leave out spin–orbit coupling.", "The remaining notes are on the crystal's structure and ground state.", "The gap in r²SCAN is typically 20 to 30% too narrow, by our tests."], "caution": "Some of these results are doubtful; see the notes after them.", "values": {"electronic_permittivity": 6.21, "refractive_index": 2.49, "principal_refractive_indices": [2.434, 2.445, 2.592], "birefringence": 0.158, "reflectance_below_the_gap": 0.182, "electronic_polarisability_Å3_per_formula_unit": 37.4, "electronic_permittivity_tensor": [[6.6, 0, 0.28], [0, 5.98, 0], [0.28, 0, 6.04]], "born_charges_e": [{"site": "Sn1", "mean": 3.47, "tensor": [[3.22, -0.3, 0.7], [-0.3, 3.77, -0.56], [0.71, -0.94, 3.43]]}, {"site": "Sn2", "mean": 3.37, "tensor": [[4.4, 0.44, -0.43], [-0.04, 2.81, -0.3], [-0.18, -0.44, 2.89]]}, {"site": "P1", "mean": 2.02, "tensor": [[3.11, 0.52, -0.21], [0.71, 1.84, 1.13], [-0.07, 0.01, 1.11]]}, {"site": "P2", "mean": 1.98, "tensor": [[1.61, 0.45, 0.44], [0.98, 1.21, 0.21], [-0.1, 1.01, 3.11]]}, {"site": "S1", "mean": -1.69, "tensor": [[-1.22, 0.4, 0.25], [0.73, -1.64, 0.24], [0.45, 0.37, -2.21]]}, {"site": "S2", "mean": -1.83, "tensor": [[-2.45, -0.01, 0.68], [0.19, -2.31, 0.01], [0.42, -0.1, -0.74]]}, {"site": "S3", "mean": -1.92, "tensor": [[-2.11, -0.79, 0.03], [-0.63, -1.44, 0.4], [0.19, -0.01, -2.2]]}, {"site": "S4", "mean": -1.91, "tensor": [[-1.97, 0.52, -0.67], [0.68, -1.23, -0.21], [-0.81, -0.58, -2.53]]}, {"site": "S5", "mean": -1.78, "tensor": [[-1.78, 0.28, -0.19], [0.44, -2.18, -0.71], [-0.07, -0.41, -1.37]]}, {"site": "S6", "mean": -1.71, "tensor": [[-2.81, 0.08, -0.59], [0.15, -0.84, -0.28], [-0.54, -0.11, -1.49]]}]}, "measured": ["Measured: refractive index 2.8 (single crystal, at 1313 nm)."], "structure": {"cell": {"a": 6.601, "b": 7.577, "c": 11.885, "beta": 123.88}, "sites": [["Sn", "2a", 0, 0.1042, 0], ["Sn", "2a", 0.4599, 0.3623, 0.5175], ["P", "2a", 0.08, 0.3628, 0.6414], ["P", "2a", 0.3289, 0.1435, 0.7708], ["S", "2a", 0.101, 0.0527, 0.2494], ["S", "2a", 0.3121, 0.4507, 0.1524], ["S", "2a", 0.4889, 0.0681, 0.6723], ["S", "2a", 0.5569, 0.2309, 0.9612], ["S", "2a", 0.8575, 0.2513, 0.4562], ["S", "2a", 0.905, 0.4525, 0.726]], "relaxed_in": "r²SCAN", "starting_structure": "a measured one from the Crystallography Open Database"}, "ground_state": {"method": "r²SCAN", "program": "dft", "energy_above_hull_meV_per_atom": 0, "magnetic_order": "none"}, "notes_on_the_results": {"notes": ["The field's k-mesh was a little too coarse. So HSE06's response is corrected by two thirds of the change that r²SCAN shows from that mesh to a converged one, since HSE06's electronic permittivity changed by about that share in our tests. Uncorrected, the mean electronic permittivity is 6.08.", "Light that passes straight through the layers has indices of 2.434 and 2.592, which differ by 0.158.", "The remaining notes are on the crystal's structure and ground state.", "Its volume ends 8% larger than in the measured structure from which it began, which is beyond the usual error."]}, "run_times": {"this_property": ["HSE06 single point (20 atoms, 12 k-points): 29 s on 16 vCPUs (AMD EPYC).", "HSE06 DFPT permittivity and Born charges with their ground state (20 atoms, 12 k-points): 18 min on 32 vCPUs (AMD EPYC).", "r²SCAN DFPT permittivity and Born charges with their ground state (20 atoms, 12 k-points): 97 s on 16 vCPUs (AMD EPYC).", "r²SCAN DFPT permittivity and Born charges with their ground state (20 atoms, 36 k-points, further k-points of its own for the field's response): 62 s on 16 vCPUs (AMD EPYC).", "Together these used 10 vCPU-hours."]}}